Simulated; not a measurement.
{"formula": "MgCo3FeO8", "space_group": "C2/m", "property": "band gap and magnetic moments under pressure", "method": {"name": "r²SCAN+U (U = 2.3 eV on Co and 2.5 eV on Fe), from cells of slightly less and more volume with the shape and atoms relaxed, at 0 K", "program": "dft", "known_error": "In our tests of r²SCAN on nine mostly stiff crystals without moments, the gap's dE/d ln V was on average 1.0 eV from the measured one and its dE/dP 7 meV per GPa, though a soft crystal's error per GPa can be many times that, and those tests say nothing of a magnet's slopes."}, "notes": ["The remaining notes are on the crystal's structure and ground state.", "In our tests on oxides, the gap in r²SCAN with a U missed measured ones by 0.5 eV on average, and was about as often too wide as too narrow.", "r²SCAN+U can choose the wrong magnetic order, or give one to a crystal that really has none."], "caution": "The crystal's structure or ground state is in some doubt; see the notes after the results.", "values": {"gap_slope_with_pressure_meV_per_GPa": -14.3, "gap_slope_with_log_volume_eV": 1.5, "least_direct_gap_slope_with_log_volume_eV": 1.76, "log_moment_slope_with_log_volume": 0.23, "hydrostatic_bulk_modulus_GPa": 105}, "structure": {"cell": {"a": 9.876, "b": 5.685, "c": 5.837, "beta": 123.64}, "sites": [["Mg", "2a", 0, 0, 0], ["Co", "2c", 0, 0, 0.5], ["Co", "4f", 0.25, 0.25, 0.5], ["Fe", "2d", 0, 0.5, 0.5], ["O", "4i", 0.2317, 0, 0.6902], ["O", "4i", 0.2542, 0, 0.2898], ["O", "8j", 0.0219, 0.2375, 0.292]], "relaxed_in": "r²SCAN+U (U = 2.3 eV on Co and 2.5 eV on Fe)", "starting_structure": "a calculated one from the Materials Project"}, "ground_state": {"method": "r²SCAN+U", "program": "dft", "energy_above_hull_meV_per_atom": 99, "band_gap_eV": 1.42, "magnetic_order": "antiferromagnetic", "kind_of_order_is_decided_in_this_method": false}, "notes_on_the_results": {"notes": ["With 2% less and more volume (steps of 0.02 in ln V), and the shape and atoms relaxed, in the same magnetic order, the pressure changes by +2.20 and −2.01 GPa, which is a bulk modulus of 105 GPa. Each 1% of volume changes a by 0.17%, b by 0.16% and c by 0.50%, and the angles too.", "The r²SCAN+U gap changes by −32 meV when squeezed and by +28 meV when stretched, so dE/d ln V is 1.50 eV and dE/dP is −14.3 meV per GPa.", "The least direct gap changes by −37 meV when squeezed and by +33 meV when stretched, so its dE/d ln V is 1.76 eV and its dE/dP is −16.8 meV per GPa.", "The integral of the spin density's size, which is 0.58 μB per atom, changes by −0.45% when squeezed and by +0.46% when stretched, so d ln m/d ln V is 0.23.", "The remaining notes are on the crystal's structure and ground state.", "The crystal's structure is within 0.1 Å of space group R-3m.", "The magnetic order is undecided, since the lowest states are too close to rank with confidence.", "The gap depends on the order: in r²SCAN+U, though by rougher runs, another state, with a net moment of 5.0 μB per formula unit, has a gap that is about 0.3 eV narrower."]}, "run_times": {"this_property": ["r²SCAN+U relaxation in a fixed cell, 7 runs (26 atoms, 150 k-points, spin-polarised): from 73 s (2 steps) to 8.0 min (5 steps) on 16 vCPUs (Intel Xeon), summing to 23 min.", "r²SCAN+U single point with band energies, 3 runs (26 atoms, 150 k-points, spin-polarised): from 1.8 min (bands at 59 k-points) to 2.2 min (bands at 82 k-points) on 16 vCPUs (Intel Xeon), summing to 6.0 min.", "Together these used 7.7 vCPU-hours."]}}